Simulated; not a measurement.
{"step": "Ru(chd)(CO)3* → Ru(chd)(CO)2* + CO*", "abbreviations": {"chd": "1,3-cyclohexadiene, C6H8"}, "face": "CsCl-type RuSi(110)", "about": "Part of a network of reactions for the thermal atomic layer deposition of RuSi on itself. The slab was cut from the crystal at rev-vdW-DF2's lattice (a = 2.931 Å), and is 6.3 Å thick, with its lowest 50% of atoms held and Ru and Si outermost. In rev-vdW-DF2 it had the lowest surface energy of 8 endings of 5 low-index faces that aren't polar, each in its smallest cell, at chemical potentials midway between those of the film's equilibria with its two neighbouring solids. In rev-vdW-DF2's tests of this slab with Cl, CO and an adatom, a finer k-mesh than the energies' moved an energy of adsorption by up to 0.03 eV (1.5%), a wider cell (where the site was the same) by 0.02 eV (1.1%), and more held layers by 0.04 eV (2.2%), where the percentages are of those energies' mean size. The film is taken to be this form of the crystal, though it may grow in another, or be amorphous.", "method": "Plane-wave PAW DFT in our DFT code. rev-vdW-DF2 made the structures and vibrations, from starts that learned potentials proposed, and r²SCAN+rVV10, optB88-vdW and RPBE are single points on those structures. optB88-vdW is close kin to rev-vdW-DF2, so their agreement shows little, and RPBE has no dispersion, so it binds large fragments too weakly. A star marks what is adsorbed. Each fragment is alone in its cell on a clean face, where a film that grows is crowded and rough. Energies are electronic, with no zero-point energy unless they say so. The slab is Ru56Si56, with its lowest 56 atoms held, in a cell of 1.70 nm² by 25 Å, with a dipole correction. Its k-mesh is 2×2 shifted for structures and 3×3 for energies, which are extrapolated from a Gaussian smearing of 0.2 eV. Each energy had a search for lower electronic states. rev-vdW-DF2's also tested for a magnet, and the other methods have spin only where it found one. Wavenumbers are with the slab held still, so by the reduced mass the stretch of a bond to one of its atoms is too low, by up to about half where that atom is much the lighter. Reactants and products are each at their lowest found, and apart, from runs that aren't among those timed here. For a metal complex that any cycle doses, a whole silane, H2, O2, O3 and N2O, that is only among the forms in which it lands from the gas. Free molecules and solids were relaxed in rev-vdW-DF2 too, in cells and meshes of their own, and each method has one cutoff for them and the slab. Atoms count as bonded within 1.22 times the sum of their covalent radii plus 0.1 Å, and hollows of different stacking aren't told apart.", "search": "The learned potential PET-MAD began 18 scans and 40 guesses with the bonds half made, and refined the lowest, which it also tried at 24 other places. Another learned potential climbed from 32 copies of the lowest tops. A second search began from a low pose of Ru(chd)(CO)3* that DFT had relaxed, and DFT also tried pulling that apart. DFT tried 4 of the lowest paths, and a lower one may exist. Moves between sites and conformers are taken to be faster than the step. One calculator jumped between all these structures, which is the likely cause of any warning on its trajectory's energy.", "known_errors": ["Against 15 barriers of small molecules on Ru, Rh, Ir and NiAl, derived from measurements (three are those of functionals that match molecular beams, one of them RPBE), the mean absolute error was 0.41 eV (46% of the mean size) in rev-vdW-DF2, 0.50 (55%) in r²SCAN+rVV10, 0.35 (39%) in optB88-vdW and 0.16 (18%) in RPBE. On average rev-vdW-DF2 put the 7 from the gas 0.56 eV (77%) too low, the 5 splittings on the surface 0.29 eV (31%) too low and the 3 recombinations 0.28 eV (22%) too high. In rev-vdW-DF2, 29 differences between them of over 0.2 eV (0.87 on average) were 58% off, and 86% had the right sign. So rev-vdW-DF2 missed our pass mark (0.2 eV and 25%, with differences under 50% off and 85% right in sign). RPBE met it. Trends between faces are barely tested. No measured case had a halogen, a precursor or a large ligand, or was on Mo or a silicide.", "In all 26 whole reactions that were checked against tabulated enthalpies (of metal halides, carbonyls and RuO₄), all four methods put the way from the gaseous precursor to the film too far uphill, by a mean 1.6 to 1.9 eV a molecule (47% to 57% of the mean size). Their spread doesn't show this error, and how it's shared among the steps is unknown.", "A random 162 steps were searched again on PET-MAD alone, about three times as hard and from another seed. In rev-vdW-DF2 its top was over 0.1 eV lower (about 14% of a typical barrier) in 24, and that much higher in 11. Only 10 of the lower ones were converged saddles that lead to the products, and those were at most 0.5 eV lower.", "As a test of the program alone, VASP made r²SCAN+rVV10 single points on the same structures for 1099 steps of smaller fragments without spin. Its barriers differed from our DFT code's by a mean 0.004 eV (0.6% of their mean size), and by at most 0.03."], "outcome": "The top is a saddle that was converged on DFT's forces, with a negative curvature along its mode. DFT relaxations from its two sides gave the structures before and after it. Those could stop at 0.05 eV/Å, so either may be a shelf and no true minimum.", "top_above_the_reactants_eV": {"rev-vdW-DF2": 0.29, "r²SCAN+rVV10": 0.31, "optB88-vdW": 0.35, "RPBE": 0.4, "range": "0.11 eV, 33% of their mean size (0.06 eV without RPBE)"}, "top_above_the_free_molecule_eV": {"rev-vdW-DF2": -1.55, "r²SCAN+rVV10": -1.69, "optB88-vdW": -1.49, "RPBE": 0.5, "range": "2.19 eV, 167% of their mean size (0.20 eV without RPBE)", "signs": "differ, but only by RPBE's"}, "reaction_energy_eV": {"rev-vdW-DF2": -1.2, "r²SCAN+rVV10": -1.28, "optB88-vdW": -1.12, "RPBE": -1.08, "range": "0.20 eV, 17% of their mean size (0.16 eV without RPBE)", "signs": "agree"}, "rates": {"about": "By transition-state theory, at kT/h over the highest in free energy of the top and the two sides, with no tunnelling, diffusion or count of equivalent paths. Where two fragments meet, a constant is per site, and is to be multiplied by both coverages. The adsorbate's atoms vibrate harmonically on a rigid slab, with imaginary modes and those under 50 cm⁻¹ raised to that, which understates the entropy of what is loosely bound.", "°C": [200, 300, 400], "forward": {"rev-vdW-DF2_zero_point_change_to_the_top_eV": -0.04, "rev-vdW-DF2_prefactor_over_the_top_at_300_°C_per_s": "5.1e+12", "log10_rate_constant_per_s": {"rev-vdW-DF2": [10.0, 10.5, 10.9], "r²SCAN+rVV10": [9.8, 10.3, 10.7], "optB88-vdW": [9.3, 10.0, 10.4], "RPBE": [8.9, 9.6, 10.1], "range": [1.1, 0.9, 0.8], "range_without_RPBE": [0.7, 0.5, 0.5]}}, "backward": {"rev-vdW-DF2_zero_point_change_to_the_top_eV": -0.01, "rev-vdW-DF2_prefactor_over_the_top_at_300_°C_per_s": "3.4e+12", "log10_rate_constant_per_s": {"rev-vdW-DF2": [-3.3, -0.5, 1.5], "r²SCAN+rVV10": [-4.4, -1.4, 0.7], "optB88-vdW": [-3.2, -0.4, 1.5], "RPBE": [-3.2, -0.4, 1.5], "range": [1.2, 1.0, 0.8], "range_without_RPBE": [1.2, 1.0, 0.8]}}, "from_the_gas": {"about": "Of an ideal gas that is trapped at every collision, and then either leaves or takes this step, on 15 sites a nm².", "collisions_per_site_and_s_at_10_Pa": [5000.0, 4500.0, 4200.0], "log10_chance_per_collision": {"rev-vdW-DF2": [0.0, 0.0, 0.0], "r²SCAN+rVV10": [0.0, 0.0, 0.0], "optB88-vdW": [0.0, 0.0, 0.0], "RPBE": [-11.9, -10.9, -10.1], "range": [11.9, 10.9, 10.1], "range_without_RPBE": [0.0, 0.0, 0.0]}}}, "in_rev-vdW-DF2": {"apart": {"Ru(chd)(CO)3*": "Ru to 2 Ru; C to 1 Ru (×2)", "Ru(chd)(CO)2*": "Ru to 2 Ru and 1 Si; C to 1 Ru (×2)", "CO*": "C to 1 Ru"}, "along_the_path": {"before": {"eV_against_the_top_on_the_structures_mesh": -0.29, "parting_Ru1–C18_Å": 2.2, "bonded": "Ru to 2 Ru; C to 1 Ru (×2)"}, "top": {"eV_against_the_top_on_the_structures_mesh": 0.0, "parting_Ru1–C18_Å": 3.21, "bonded": "Ru to 2 Ru and 1 Si; C to 1 Ru; C to 2 Ru"}, "after": {"eV_against_the_top_on_the_structures_mesh": -1.3, "parting_Ru1–C18_Å": 4.65, "bonded": "Ru to 2 Ru and 1 Si; C to 1 Ru (×3)"}}, "at_the_top": {"bonds_to_the_slab_Å": {"Ru1–Si(s)": [2.6], "Ru1–Ru(s)": [2.83, 3.02], "C16–Ru(s)": [2.14], "C18–Ru(s)": [1.95, 2.38]}, "own_bonds_Å": {"Ru1–C2": 2.15, "Ru1–C4": 2.22, "C2–C4": 1.43, "Ru1–C6": 2.35, "C4–C6": 1.41, "C6–C8": 1.5, "C8–C11": 1.53, "Ru1–C14": 2.21, "C2–C14": 1.44, "C11–C14": 1.51, "Ru1–C16": 1.99, "C16–O17": 1.19, "C18–O19": 1.17, "Ru1–C20": 1.9, "C20–O21": 1.16}, "bader_charge_e": -0.47, "bader_charges_e": {"Ru1": 0.54, "C2": -0.1, "C4": -0.1, "C6": -0.13, "C8": 0.06, "C11": 0.06, "C14": -0.08, "C16": 0.74, "O17": -1.12, "C18": 0.75, "O19": -1.1, "C20": 0.91, "O21": -1.12}, "work_function_eV": {"clean": 5.13, "with_it": 4.66}, "d_band_centre_of_the_bonded_atoms_when_clean_eV": -1.32, "largest_move_of_a_slab_atom_Å": 0.25, "wavenumbers_cm-1": "154i 48 53 65 67 78 98 112 113 122 137 178 185 215 251 261 363 372 382 393 415 441 447 459 502 528 531 557 604 777 797 839 847 870 908 930 981 1000 1006 1060 1109 1129 1169 1218 1261 1301 1325 1388 1405 1417 1441 1456 1760 1835 1952 2891 2909 2923 2951 3005 3044 3048 3095", "structure_Å": "Ru1 0.00 0.00 2.35; C2 1.14 -0.16 4.17; H3 1.76 0.68 4.47; C4 1.61 -1.19 3.30; H5 2.61 -1.14 2.85; C6 0.67 -2.18 2.93; H7 1.00 -2.88 2.14; C8 -0.37 -2.72 3.86; H9 -1.23 -3.10 3.27; H10 0.05 -3.60 4.38; C11 -0.83 -1.65 4.87; H12 -1.92 -1.59 4.90; H13 -0.49 -1.92 5.89; C14 -0.25 -0.30 4.52; H15 -0.71 0.54 5.05; C16 -1.89 -0.52 2.04; O17 -2.84 -0.93 2.62; C18 1.92 2.46 1.61; O19 2.32 2.72 2.69; C20 -0.56 1.77 2.73; O21 -0.95 2.77 3.19; Si(s) 0.94 -0.87 0.08; Ru(s) -1.58 0.04 0.00; Ru(s) 0.96 1.75 0.07; Ru(s) 3.28 3.36 -0.13"}}, "notes": ["Ru(chd)(CO)3* is taken as it lands from the gas, with no full bond from its Ru to the slab. A form with one may be much lower, and may be the one in which it lands on another face.", "Whatever has over nine atoms other than H is in a wider cell than the rest. Each energy is taken against its own cell's clean slab.", "In RPBE the reactant lies above the free molecule at this structure, so that method's rates here mean little."], "run_times": ["a search for a fragment's poses with the learned potential PET-MAD (133 atoms): 1,511 s on 16 vCPUs (AMD EPYC).", "a search for a step's saddles with the learned potential PET-MAD, 2 runs (133 atoms): 2,438 to 3,548 s each on 16 vCPUs (AMD EPYC).", "rev-vdW-DF2 search for a saddle and its ends in our DFT code, with the learned potential PET-MAD choosing the steps, 3 runs (133 atoms): 1,101 to 8,030 s each on 16 vCPUs (AMD EPYC, Intel Xeon).", "rev-vdW-DF2 relaxation of a slab in our DFT code (112 atoms): 51 s on 16 vCPUs (AMD EPYC).", "rev-vdW-DF2 single point on a slab in our DFT code, with a search for lower electronic states, 3 runs (112 to 133 atoms): 32 to 596 s each on 16 vCPUs (AMD EPYC, Intel Xeon).", "r²SCAN+rVV10 single point on a slab in our DFT code, with a search for lower electronic states, 2 runs (112 to 133 atoms): 232 to 508 s each on 16 vCPUs (AMD EPYC).", "optB88-vdW single point on a slab in our DFT code, with a search for lower electronic states, 2 runs (112 to 133 atoms): 64 to 100 s each on 16 vCPUs (AMD EPYC).", "RPBE single point on a slab in our DFT code, with a search for lower electronic states, 2 runs (112 to 133 atoms): 51 to 152 s each on 16 vCPUs (AMD EPYC, Intel Xeon).", "searches for saddles and their ends with a learned potential, and not DFT (133 atoms): 33 s on one shared H100.", "rev-vdW-DF2 force constants of an adsorbate by finite differences in our DFT code, 4 runs (133 atoms): 796 to 1,937 s each on 16 vCPUs (AMD EPYC, Intel Xeon)."]}